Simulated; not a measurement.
{"material": "amorphous SiO₂/largely crystalline HfO₂ with an oxide layer of 75% Lu and 25% Pm", "family": "dipole layers between amorphous silica and largely crystalline hafnia", "design": {"dopant": "Pm", "codopant": "Lu", "share": 75}, "added_cations_1e14_per_cm2": {"Lu": 5.44, "Pm": 1.81}, "method": "Learned potentials made this structure. NEP89 quenched the two films, and PET-MAD relaxed them, and then, with every mass set to 25 u, melted the middle of the stack at 5000 K, held it at 3200 K for 4.5 ps, cooled it to 1400 K in 9 ps and then to 100 K, and relaxed it. r²SCAN in our DFT code at 500 eV (PAW, Γ point, dipole correction) then relaxed it for up to 12 steps, towards 0.12 eV/Å. Atoms tagged 0 stayed where the potentials put them, and those tagged 2 moved as one body. The undoped stacks' and crystalline oxides' values were calculated beforehand in our DFT code, with the same PAW files. A threshold shift is the vacuum step of a blank, which is the same stack with a layer of HfO₂, less this stack's. The learned potential is poor for open 4f shells, so it melted La in place of Pm, and only the DFT relaxation tells the two apart. There Pm is trivalent, with its 4f electrons held in the core, so their levels are left out of the gap.", "check_against_measurements": "This method missed its check: for six elements, differences between mean shifts were 0.32 V off, where 0.25 was allowed and predicting no change gives 0.44. That supports a large change's direction, and not its size. The other quantities are unchecked. No measured shift was compared for Lu. No measured shift was compared for Pm.", "limits": "There is no silicon channel, gate metal or fixed charge, and the layer was put at the interface by hand. The potentials have no explicit long-range electrostatics. PET-MAD's energies favour large dipoles more than r²SCAN's do, so it probably exaggerates differences between layers. The slab's free faces can set its gap. The melt's height is fixed by an assumed volume for each oxide, which the added thickness mostly repeats.", "note": "This is one small glass. Its step scatters from glass to glass by 0.6 to 1.2 V, depending on the layer, so only the mean of many is a prediction. A state's shares are as our DFT code divides it among the atoms, and another division would give other shares.", "caution": "Some of these results are doubtful; see the notes after them.", "zero_of_the_shifts": "The blank only adds HfO₂ to HfO₂, which should shift nothing, yet its vacuum step lies 0.26 ± 0.05 V from that of the stack with no layer, for an unknown cause. So the zero of these shifts is unsure by about that much, and those from the blank were mostly more negative than the measured ones.", "threshold_shift_of_all_cells_V": {"mean": -0.288, "standard_error": 0.068, "cells": 128, "mean_from_the_stack_with_no_layer": -0.024}, "r2SCAN": {"vacuum_step_hafnia_less_silica_eV": -0.652, "slab_gap_eV": 4.363, "highest_filled_state_shares": {"Si": 0.01, "O": 0.89, "Hf": 0.03, "Pm": 0.0, "Lu": 0.07}, "lowest_empty_state_shares": {"Si": 0.0, "O": 0.39, "Hf": 0.61, "Pm": 0.0, "Lu": 0.0}, "threshold_shift_V": -0.596, "largest_force_left_eV_per_angstrom": 0.43, "dopants": {"Lu": {"effective_coordination_number": 4.85, "oxygen_bond_angstrom": 2.194, "share_of_its_oxygens_on_Si": 0.84, "share_of_its_oxygens_on_Hf": 0.2}, "Pm": {"effective_coordination_number": 5.49, "oxygen_bond_angstrom": 2.328, "share_of_its_oxygens_on_Si": 0.5, "share_of_its_oxygens_on_Hf": 0.5}}, "Si_O_Si_bridges": 35, "oxygens_on_one_Si": 26, "O_O_bonds": 0}, "structure_from_the_learned_potentials": {"cell_angstrom": [10.5, 10.5, 29.0], "elements": "Si O O O O O O Si O Si O O Si O Si Si O O O O O O O Si O Si Si Si O Si O O Si O Si O O O Si Si O O O O O O Si Si O O O O O O Si Si O O O O O Si Si O O O O Si O Si O Si Hf O O Hf O O Hf Hf Hf O O Hf O O Hf O O O O O O Hf Hf O O Hf O O O O O O O O Hf O O Hf O O Hf Hf O O Hf O O O O O O Hf O Hf O O O Hf O O O Hf Hf Hf Hf O O O O O Hf Hf Pm O Lu O Lu Lu O O O O O O Lu Lu Pm O O O Lu O", "tags": "11101010101011101001100101010110001111101001011000011100110100110100000121111222111222112121221211121112111222122122121122212111121221212121222211111111111111111111", "positions_angstrom": [[7.942, 7.498, 13.88], [9.665, 4.092, 12.806], [1.491, 5.629, 14.168], [4.388, 4.452, 6.061], [1.012, 8.685, 12.167], [7.135, 4.186, 5.994], [9.633, 2.013, 14.53], [8.097, 5.47, 6.37], [2.982, 3.776, 11.877], [2.338, 1.19, 5.806], [6.423, 1.398, 9.799], [5.652, 2.505, 7.439], [5.733, 6.312, 9.053], [7.185, 6.613, 9.78], [1.342, 8.698, 16.064], [0.326, 8.301, 8.431], [4.156, 3.404, 14.084], [5.387, 7.601, 8.039], [7.51, 8.94, 6.972], [3.056, 1.28, 12.991], [5.307, 8.41, 16.164], [2.685, 3.723, 7.774], [7.8, 0.941, 7.563], [2.787, 6.513, 14.336], [9.202, 10.196, 5.417], [4.512, 4.22, 15.396], [0.176, 9.542, 5.748], [1.68, 9.31, 10.822], [9.549, 5.746, 5.669], [10.448, 2.795, 13.358], [7.452, 1.24, 12.367], [5.148, 8.707, 5.777], [6.307, 1.23, 8.21], [0.181, 9.492, 7.362], [0.088, 1.581, 10.496], [9.14, 6.662, 13.173], [9.369, 7.852, 9.084], [3.249, 9.357, 11.277], [8.726, 6.337, 9.222], [5.132, 10.328, 6.033], [2.294, 7.96, 14.918], [1.743, 5.409, 5.833], [5.978, 4.854, 8.275], [1.499, 8.326, 9.521], [0.517, 6.892, 7.64], [3.552, 2.189, 9.479], [4.995, 9.836, 15.408], [0.481, 6.482, 6.066], [0.49, 7.967, 5.281], [2.345, 2.781, 5.348], [3.814, 0.568, 5.488], [7.561, 9.08, 18.236], [0.792, 0.103, 10.308], [3.328, 6.843, 12.842], [2.765, 4.144, 6.203], [6.256, 7.944, 6.708], [9.417, 5.6, 10.474], [6.619, 6.848, 13.05], [8.501, 5.274, 7.945], [3.741, 0.084, 16.194], [6.557, 0.323, 5.37], [7.849, 10.387, 6.301], [2.877, 2.841, 13.205], [8.983, 1.836, 10.258], [1.267, 0.123, 5.176], [0.9, 2.507, 9.424], [5.297, 0.058, 7.659], [2.272, 2.344, 8.519], [1.971, 1.234, 7.389], [5.749, 4.013, 6.885], [7.004, 6.656, 6.09], [7.48, 1.967, 10.967], [9.982, 2.212, 23.389], [1.198, 10.115, 15.247], [9.868, 5.773, 17.769], [0.465, 5.807, 19.528], [1.761, 2.234, 17.967], [3.585, 3.961, 23.815], [2.142, 7.46, 22.294], [4.733, 5.709, 23.382], [3.119, 3.746, 18.499], [6.978, 2.093, 18.085], [4.278, 9.434, 18.84], [9.981, 5.711, 23.397], [5.982, 5.71, 21.797], [6.024, 0.459, 23.763], [0.471, 2.243, 19.634], [1.903, 3.756, 20.173], [8.833, 7.462, 23.824], [4.733, 7.364, 20.126], [8.836, 0.468, 23.824], [1.923, 0.45, 20.148], [8.834, 3.96, 23.819], [4.731, 9.207, 23.387], [0.499, 9.439, 19.721], [0.732, 9.205, 21.812], [7.209, 6.186, 17.892], [5.918, 6.55, 16.288], [1.858, 7.594, 20.128], [0.776, 3.963, 23.762], [7.229, 7.396, 20.236], [4.706, 4.136, 19.674], [9.958, 4.036, 19.689], [3.26, 9.208, 22.0], [9.948, 7.753, 19.257], [2.358, 8.499, 17.336], [3.305, 7.399, 18.692], [8.512, 2.213, 22.0], [0.776, 0.461, 23.762], [7.398, 7.462, 22.29], [6.071, 4.564, 15.684], [3.584, 7.459, 23.814], [9.983, 9.211, 23.399], [5.979, 5.812, 19.658], [8.511, 9.214, 22.013], [3.256, 5.71, 21.998], [8.257, 0.545, 18.237], [0.739, 2.21, 21.806], [7.168, 4.036, 20.044], [4.149, 1.792, 18.846], [0.73, 5.714, 21.81], [3.263, 2.208, 22.005], [6.025, 3.966, 23.762], [5.849, 2.366, 19.711], [3.585, 0.458, 23.818], [6.071, 9.014, 19.728], [6.802, 0.442, 20.084], [4.73, 6.15, 17.909], [8.905, 0.207, 16.406], [7.399, 0.463, 22.296], [2.147, 5.642, 18.413], [8.51, 5.713, 22.009], [6.024, 7.456, 23.758], [8.895, 7.522, 17.474], [7.396, 3.963, 22.29], [3.001, 0.303, 18.049], [4.731, 2.21, 23.394], [9.676, 2.123, 17.968], [5.985, 2.216, 21.812], [8.056, 9.053, 13.707], [0.775, 7.462, 23.772], [5.985, 9.206, 21.805], [2.147, 3.959, 22.289], [2.148, 0.459, 22.291], [0.701, 6.216, 12.171], [6.804, 3.508, 11.14], [4.539, 3.697, 10.516], [10.397, 8.076, 16.325], [7.988, 5.156, 12.018], [2.515, 9.882, 13.483], [7.799, 7.092, 15.521], [6.199, 0.358, 15.358], [4.727, 6.026, 10.269], [4.563, 9.303, 13.862], [0.921, 10.314, 17.913], [1.438, 3.005, 14.032], [0.252, 1.25, 16.273], [4.846, 7.973, 12.149], [8.396, 4.024, 17.829], [9.633, 0.409, 19.848], [3.726, 3.646, 16.636], [0.3, 1.848, 12.076], [7.942, 0.495, 14.302], [4.033, 5.868, 15.214]]}, "structure_after_r2SCAN": {"cell_angstrom": [10.5, 10.5, 29.0], "elements": "Si O O O O O O Si O Si O O Si O Si Si O O O O O O O Si O Si Si Si O Si O O Si O Si O O O Si Si O O O O O O Si Si O O O O O O Si Si O O O O O Si Si O O O O Si O Si O Si Hf O O Hf O O Hf Hf Hf O O Hf O O Hf O O O O O O Hf Hf O O Hf O O O O O O O O Hf O O Hf O O Hf Hf O O Hf O O O O O O Hf O Hf O O O Hf O O O Hf Hf Hf Hf O O O O O Hf Hf Pm O Lu O Lu Lu O O O O O O Lu Lu Pm O O O Lu O", "tags": "11101010101011101001100101010110001111101001011000011100110100110100000121111222111222112121221211121112111222122122121122212111121221212121222211111111111111111111", "positions_angstrom": [[7.889, 7.745, 13.557], [9.696, 4.338, 12.67], [1.4, 5.748, 14.023], [4.388, 4.452, 6.061], [0.999, 8.786, 12.159], [7.135, 4.186, 5.994], [9.511, 2.265, 14.342], [8.097, 5.47, 6.37], [2.538, 3.951, 11.6], [2.338, 1.19, 5.806], [6.395, 1.382, 9.798], [5.652, 2.505, 7.439], [5.756, 6.309, 9.031], [7.2, 6.611, 9.761], [1.268, 8.81, 15.774], [0.326, 8.301, 8.431], [4.144, 3.625, 13.422], [5.387, 7.601, 8.039], [7.51, 8.94, 6.972], [2.997, 1.455, 12.694], [5.059, 8.291, 16.038], [2.685, 3.723, 7.774], [7.8, 0.941, 7.563], [2.713, 6.602, 14.112], [9.202, 10.196, 5.417], [4.599, 4.314, 14.797], [0.176, 9.542, 5.748], [1.608, 9.393, 10.799], [9.549, 5.746, 5.669], [10.376, 2.997, 13.2], [7.404, 1.524, 12.336], [5.148, 8.707, 5.777], [6.307, 1.23, 8.21], [0.181, 9.492, 7.362], [0.01, 1.651, 10.399], [9.078, 6.864, 12.92], [9.343, 7.888, 9.04], [3.202, 9.466, 11.161], [8.746, 6.36, 9.185], [5.132, 10.328, 6.033], [2.37, 8.029, 14.817], [1.743, 5.409, 5.833], [5.978, 4.854, 8.275], [1.459, 8.336, 9.55], [0.517, 6.892, 7.64], [3.524, 2.206, 9.513], [4.996, 9.724, 15.207], [0.481, 6.482, 6.066], [0.49, 7.967, 5.281], [2.345, 2.781, 5.348], [3.814, 0.568, 5.488], [7.681, 9.234, 17.807], [0.687, 0.151, 10.27], [3.173, 6.941, 12.592], [2.765, 4.144, 6.203], [6.256, 7.944, 6.708], [9.471, 5.639, 10.406], [6.551, 6.98, 12.854], [8.501, 5.274, 7.945], [3.692, 0.073, 15.721], [6.557, 0.323, 5.37], [7.849, 10.387, 6.301], [2.68, 2.997, 12.901], [8.916, 1.938, 10.16], [1.267, 0.123, 5.176], [0.849, 2.527, 9.319], [5.297, 0.058, 7.659], [2.272, 2.344, 8.519], [1.971, 1.234, 7.389], [5.749, 4.013, 6.885], [7.004, 6.656, 6.09], [7.432, 2.113, 10.88], [10.207, 2.347, 22.885], [1.154, 10.202, 14.936], [10.012, 5.894, 17.417], [0.73, 5.909, 19.064], [1.982, 2.523, 17.445], [3.809, 4.096, 23.312], [2.366, 7.595, 21.79], [4.957, 5.844, 22.878], [3.379, 3.999, 17.94], [7.185, 2.27, 17.622], [4.408, 9.631, 18.352], [10.205, 5.847, 22.894], [6.207, 5.845, 21.293], [6.249, 0.594, 23.26], [0.738, 2.317, 19.132], [2.151, 3.973, 19.635], [9.057, 7.598, 23.321], [4.897, 7.492, 19.506], [9.06, 0.603, 23.32], [2.193, 0.6, 19.675], [9.058, 4.095, 23.316], [4.956, 9.342, 22.884], [0.768, 9.507, 19.204], [0.956, 9.34, 21.309], [7.314, 6.163, 17.386], [6.009, 6.54, 15.807], [2.117, 7.696, 19.626], [1.0, 4.098, 23.258], [7.398, 7.509, 19.697], [4.89, 4.242, 19.272], [10.203, 4.134, 19.308], [3.484, 9.343, 21.496], [10.125, 7.891, 18.868], [2.114, 8.717, 17.183], [3.518, 7.557, 18.048], [8.736, 2.348, 21.496], [1.0, 0.597, 23.258], [7.622, 7.597, 21.787], [6.166, 4.709, 14.915], [3.808, 7.595, 23.311], [10.208, 9.346, 22.896], [6.121, 5.904, 19.18], [8.735, 9.349, 21.509], [3.481, 5.845, 21.495], [8.443, 0.684, 17.867], [0.963, 2.346, 21.303], [7.365, 4.166, 19.582], [4.362, 1.993, 18.306], [0.955, 5.85, 21.307], [3.487, 2.344, 21.502], [6.25, 4.102, 23.259], [6.032, 2.496, 19.227], [3.809, 0.593, 23.315], [6.202, 9.159, 19.237], [6.972, 0.586, 19.6], [4.833, 6.032, 17.434], [9.068, 0.337, 16.047], [7.623, 0.598, 21.792], [2.318, 5.824, 17.808], [8.734, 5.848, 21.506], [6.248, 7.591, 23.254], [8.931, 7.6, 17.211], [7.62, 4.098, 21.787], [3.144, 0.544, 17.635], [4.956, 2.345, 22.891], [9.847, 2.266, 17.586], [6.21, 2.351, 21.308], [7.972, 9.278, 13.231], [0.999, 7.597, 23.268], [6.21, 9.341, 21.302], [2.371, 4.095, 21.786], [2.372, 0.594, 21.788], [0.614, 6.369, 12.05], [6.749, 3.644, 10.963], [4.402, 3.779, 10.567], [10.321, 8.186, 15.955], [7.929, 5.268, 11.917], [2.639, 10.039, 13.365], [7.742, 7.426, 15.196], [6.284, 0.123, 15.349], [4.722, 6.091, 10.242], [4.654, 9.258, 13.64], [1.067, 10.766, 17.569], [1.384, 3.084, 13.95], [0.395, 1.505, 15.853], [4.772, 7.991, 11.886], [8.65, 4.138, 17.678], [9.84, 0.468, 19.41], [3.988, 3.607, 16.056], [0.235, 2.017, 11.956], [7.918, 0.6, 14.175], [4.029, 5.92, 14.827]]}, "notes_on_the_results": {"known_limit": "Where our DFT code holds a lanthanide's 4f shell in the core, it uses pslibrary's PAW files with an added f projector. That projector was set by agreement with VASP, so a repeat in VASP isn't wholly independent. "}, "run_times": ["melt and quench of 2 cells with the learned potential PET-MAD, 64 runs (164 atoms): 2,552 to 5,030 s each on 4 vCPUs (AMD EPYC, Intel Xeon).", "r²SCAN relaxation in our DFT code, 128 runs (164 atoms): 147 to 1,136 s each on 16 vCPUs (AMD EPYC, Intel Xeon).", "HSE06 single point in our DFT code, 4 runs (164 atoms): 464 to 1,301 s each on 16 vCPUs (AMD EPYC, Intel Xeon)."]}